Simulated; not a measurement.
{"formula": "CrV2Te4", "space_group": "Cm", "property": "magnetic ground state among collinear orders", "method": {"name": "r²SCAN", "program": "dft", "known_error": "On metals of V to Ni other than oxides and halides in our tests, it told rightly whether a magnet has a net moment or is an antiferromagnet in 82 of 96, made strong magnets' net moments 14% too large on average, and gave moments to 13 of 22 that have no magnetic order. Its competing phases and elements may have used any of our builds. Put on one zero, their energies agreed within 0.13 meV per atom in nine of ten, but about one magnetic run in fifty ended in another state."}, "notes": ["The moments are spins alone, and a site's is that within a sphere whose radius is about 0.4 of its atom's shortest bond.", "A label such as V1 counts that element's sites, in the structure's order.", "The values with spin–orbit coupling rest on a further run, with no atom moved and the spins started along c. All the others leave it out.", "The polarisation is averaged over about 0.1 eV.", "Moments that are too large can reverse the polarisation's sign, as they do in iron.", "In our tests r²SCAN made most magnetic metals' net moments too large, a few by over half. A weak moment can be several times too large, and even a large one may not be real."], "caution": "Some of these results are doubtful; see the notes after them.", "values": {"magnetic_order": "ferromagnetic", "kind_of_order_is_decided_in_this_method": true, "net_moment_μB_per_formula_unit": 8.03, "magnetisation_T": 0.54, "site_moments_μB": {"Cr": 3.33, "V1": 2.31, "V2": 2.3, "Te1": -0.17, "Te2": -0.17, "Te3": -0.16, "Te4": -0.13}, "spin_polarisation_at_fermi_level_percent": 95, "with_spin_orbit": {"sizes_of_spin_moments_μB": {"Cr": 3.34, "V": 2.31, "Te": 0.16}, "net_spin_moment_μB_per_formula_unit": 8.06}, "without_it_on_the_same_k_points": {"sizes_of_spin_moments_μB": {"Cr": 3.33, "V": 2.31, "Te": 0.16}, "net_spin_moment_μB_per_formula_unit": 8.02}, "list_of_orders": [{"order": "parallel spins", "energy_meV_per_magnetic_atom": 0}, {"order": "spins opposed in none of the V1–V2 pairs at 3.12 Å, all of the Cr–V1 pairs at 3.23 Å, none of the Cr–V2 pairs at 3.84 Å, none at 4.26 Å, none of the V1–V2 pairs at 5.10 Å and all of the Cr–V1 pairs at 5.17 Å", "energy_meV_per_magnetic_atom": 30}, {"order": "spins opposed in none of the V1–V2 pairs at 3.12 Å, none of the Cr–V1 pairs at 3.23 Å, none of the Cr–V2 pairs at 3.84 Å, all at 4.26 Å, none of the V1–V2 pairs at 5.10 Å and none of the Cr–V1 pairs at 5.17 Å", "energy_meV_per_magnetic_atom": 31}, {"order": "spins opposed in all of the V1–V2 pairs at 3.12 Å, none of the Cr–V1 pairs at 3.23 Å, none of the Cr–V2 pairs at 3.84 Å, none at 4.26 Å, all of the V1–V2 pairs at 5.10 Å and none of the Cr–V1 pairs at 5.17 Å", "energy_meV_per_magnetic_atom": 41}, {"order": "Cr opposed to V (spins opposed in none of the V1–V2 pairs at 3.12 Å, all of the Cr–V1 pairs at 3.23 Å, all of the Cr–V2 pairs at 3.84 Å, all at 4.26 Å, none of the V1–V2 pairs at 5.10 Å and all of the Cr–V1 pairs at 5.17 Å)", "energy_meV_per_magnetic_atom": 56}]}, "structure": {"cell": {"a": 14.066, "b": 4.03, "c": 7.01, "beta": 119.05}, "sites": [["Cr", "2a", 0, 0, 0], ["V", "2a", 0.2626, 0, 0.276], ["V", "2a", 0.5161, 0, 0.5499], ["Te", "2a", 0.1366, 0, 0.8258], ["Te", "2a", 0.3785, 0, 0.7313], ["Te", "2a", 0.629, 0, 0.3071], ["Te", "2a", 0.8908, 0, 0.2449]], "relaxed_in": "r²SCAN", "starting_structure": "a calculated one from the Materials Project"}, "ground_state": {"method": "r²SCAN", "program": "dft", "energy_above_hull_meV_per_atom": 2}, "notes_on_the_results": {"notes": ["By their coarse meshes of k-points, the list's energies can be several meV off.", "This is the lowest state found from 24 collinear starts. The list's distances and energies, per Cr or V atom, are from rougher runs with fewer k-points, on the structure relaxed from parallel spins. With the two compared states relaxed and with the full k-points, the best other state (spins opposed in none of the V1–V2 pairs at 3.12 Å, none of Cr–V1 at 3.23 Å, all of Cr–V2 at 3.84 Å, none at 4.26 Å, none of V1–V2 at 5.10 Å and none of Cr–V1 at 5.17 Å) lies 22 meV per Cr or V atom higher. The list leaves out further states, from +31 up."]}}